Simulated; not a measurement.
{"formula": "Pb3Bi(PO4)3", "space_group": "Cc", "property": "the gap in a hybrid that is tuned to an exact condition in this crystal", "method": {"name": "an optimally tuned hybrid, starting from the crystal as relaxed in r²SCAN", "program": "Our DFT code; Quantum ESPRESSO 7.5 and the patched development version 8.0dev_s227 for the tuning; Wannier90 4.0.3", "run_in": "an optimally tuned hybrid with spin–orbit coupling", "in_general": "It is a PBE-based variant of Wing et al.'s hybrid (arXiv:2012.03278). Exact exchange has a share 1/ε∞ at long range. At short range it is tuned until removing an electron from a valence Wannier function costs its level's depth. Elements beyond Ni bring spin–orbit coupling. On 16 simple solids' measured cells, ours missed measured gaps by 0.13 eV on average, 0.4 at worst, allowing for omitted zero-point motion. Quantum ESPRESSO gives the energies, Wannier90 the function, pydefect the images' term and our DFT code the bands. Our own scripts find the share and the function's level and spread, and take spin–orbit coupling and off-mesh edges from a simpler hybrid.", "caveats": ["With r²SCAN's permittivity in place of a hybrid's, this version's gaps lay 0.1 eV under the published method's on average in 16 solids, and 0.3 eV under at most.", "The real crystal is cubic, with Pb and Bi mixed on one site. This is an ordered model of it."]}, "notes": ["The crystal as relaxed in r²SCAN was calculated, with no atom moved, in a hybrid based on PBE whose share of exact exchange changes smoothly with the distance between electrons, from one value to another, and is half-way at 1.3 Å. That distance, set by a range parameter of 0.2 per bohr, is held fixed. Quantum ESPRESSO and Wannier90 tuned the share, and our DFT code gave the bands.", "None of the solids behind this hybrid's stated error has an element beyond Ba, so its error here may be larger.", "This is the gap of a rigid lattice. Zero-point motion narrows MgO's by 0.5 eV and LiF's by 1.2 (Miglio et al., arXiv:2011.12765; Engel et al., arXiv:2205.04265)."], "values": {"band_gap_by_the_optimally_tuned_hybrid_in_eV": 5.16, "excess_of_the_least_direct_gap_over_the_band_gap_by_the_optimally_tuned_hybrid_in_eV": 0.06, "tuned_share_of_exact_exchange_at_short_range_in_%": 29.7, "spread_of_the_Wannier_function_that_it's_tuned_on_in_Å²": 0.95}, "structure": {"cell": {"a": 10.427, "b": 14.722, "c": 9.016, "beta": 125.27}, "sites": [["Pb", "4a", 0, 0.0046, 0], ["Pb", "4a", 0.0809, 0.4289, 0.8598], ["Pb", "4a", 0.108, 0.2524, 0.2051], ["Bi", "4a", 0.3319, 0.168, 0.8545], ["P", "4a", 0.2502, 0.3702, 0.6072], ["P", "4a", 0.3135, 0.0618, 0.4823], ["P", "4a", 0.4455, 0.31, 0.2252], ["O", "4a", 0.0451, 0.1255, 0.6933], ["O", "4a", 0.079, 0.3448, 0.4468], ["O", "4a", 0.1569, 0.0768, 0.2985], ["O", "4a", 0.2546, 0.4041, 0.7708], ["O", "4a", 0.2697, 0.3339, 0.0995], ["O", "4a", 0.2885, 0.073, 0.6358], ["O", "4a", 0.305, 0.4453, 0.5376], ["O", "4a", 0.3518, 0.2837, 0.6595], ["O", "4a", 0.3727, 0.0374, -0.0003], ["O", "4a", 0.44, 0.127, 0.5103], ["O", "4a", 0.4686, 0.2116, 0.1837], ["O", "4a", 0.501, 0.3197, 0.4239]], "relaxed_in": "r²SCAN", "starting_structure": "a calculated one from the Materials Project"}, "notes_on_the_results": {"notes": ["At long range the share is 26.8%, the inverse of the electronic permittivity, which by perturbation theory in r²SCAN is 3.73, the mean of the principal values 3.71, 3.72 and 3.75.", "The share at short range was tuned on a Wannier function of the topmost isolated valence bands (39 per formula unit). Of the functions nearest to O, which make up 75% of the levels near the valence top, it had the highest mean level in a first trial. Its centre is at O, and its spread is 0.95 Å².", "In exact theory, taking an electron out of the highest filled level costs just that level's depth. A solid's bands are too spread out to show whether a hybrid obeys this, so it is asked of the function. In a cell of 38 atoms, with 0.68 eV added for the hole's periodic images, taking the electron out cost 0.12 eV more than the depth at a share of 27%, and 0.06 eV less than the depth at a share of 31%. A straight line through those gives the tuned share, 29.7%. An error of a tenth in the images' term would move that by 1.5 points.", "Band gap in the tuned hybrid, with spin–orbit coupling: 5.16 eV, indirect, from the zone-boundary point k = (1, 0, −0.5) to a point near k = (0.04, 0.96, −0.25). At their nearest, the two edges' k-points lie 0.23 Å⁻¹ apart. The least direct gap is 5.22 eV, at a point near k = (0.92, 0, −0.53). Without the coupling the band gap is 6.05 eV. Here k is in the reciprocal axes of the conventional cell."]}, "run_times": {"this_calculation": ["Our DFT code, r²SCAN DFPT permittivity and Born charges with their ground state (38 atoms, 3×3×3 k-mesh, further k-points of its own for the field's response): 90 s on 16 vCPUs (AMD EPYC).", "pydefect, image-charge correction: 2 s on 4 vCPUs (Intel Xeon).", "Our DFT code, PBE-based global hybrid single point with band energies, 2 runs (38 atoms): 2.9 min (2×2×2 k-mesh, bands at 2 k-points) and 4.5 min (8 k-points, bands at 5 k-points) on 16 vCPUs (AMD EPYC).", "Our DFT code, range-separated hybrid single point, 2 runs (38 atoms): 2.2 min (2×2×2 k-mesh) and 2.6 min (8 k-points) on 16 vCPUs (Intel Xeon).", "Our DFT code, r²SCAN+SOC single point with band energies (38 atoms, 16 k-points, with a search for the band edges over many further k-points): 2.6 min on 16 vCPUs (AMD EPYC).", "Our DFT code, PBE-based global hybrid+SOC single point with band energies (38 atoms, 8 k-points, bands at 5 k-points): 51 min on 32 vCPUs (AMD EPYC)."]}}